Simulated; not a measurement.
{"title": "The residual resistivity of NiSi (MnP type) with H between the sites, 3.1 for each 100 of all its sites", "composition, at.%": {"Ni": 48.5, "Si": 48.5, "H": 3.0}, "the perfect crystal": "NiSi (MnP type), Pnma (62)", "series": ["The residual resistivity of NiSi (MnP type) with H between the sites", "The residual resistivity of NiSi (MnP type) with defects, about 3 for each 100 of all the crystal's sites", "The residual resistivity of conductors with H between the sites, about 3 for each 100 of all the crystal's sites"], "method": "The Kubo–Greenwood formula, summed by our own script on the levels and velocities of plane-wave PAW DFT in VASP 6.6.1, in r²SCAN, PBEsol and LDA, all on structures that PBEsol relaxed at 400 eV on 2×2×2 k-points. Each method has one self-consistent run on each cell, on 8 other inequivalent k-points, at 400 eV, with a Gaussian smearing of 0.1 eV and the PBE PAW datasets H, Si and Ni. These cells have no spin, since PBEsol, begun with parallel moments, had kept none over 0.15 μB by the end of its relaxation, though its iterations can lose weak ones. A periodic cell conducts perfectly by itself, so each one's conductivity, as a mean over directions, was summed with an added scattering rate η of 0.1 to 0.5 eV (a Lorentzian's half width), and fitted to 1/(ρ + aη) + cη. The result is the cells' mean ρ, and the extrapolation is our own. The atoms are at rest, so it leaves out phonons, as well as grain boundaries, surfaces, spin–orbit coupling and localisation beyond the cell.", "structures found by": "Three supercells of different shapes each had 96 Ni and 96 Si sites. In each, 6 H atoms were put at random, but at least 2.1 Å apart, on images of one place. That place is the lowest that the learned potential PET-MAD found for a lone one, by relaxing it from 8 holes and points between neighbours. Each cell was shaken and relaxed on PET-MAD, and PBEsol then relaxed its atoms and its cell. The disorder is frozen in, and wasn't annealed. We didn't calculate whether the crystal would hold so much, or would hold it in this form, so a real film may instead have other defects, clusters or a second phase.", "our tests": "We compared about 680 of our results with about 3 defects for each 100 sites, in PBEsol, with the dilute limit by another method and program, which they needn't match exactly. In hosts with ample carriers, about 530 defects with no spin gave a median of 0.99 times that limit, with four fifths between 0.78 and 1.22 times, and all between 0.3 and 2.5. Another 70 weak scatterers, whose limit is under 5 µΩ·cm, gave 0.8 to 2.3 times, and 34 that were run with spin 0.2 to 1.9. In semimetals and other hosts with few carriers, 46 gave 0.1 to 3.3 times. That leaves out the cases that we call unresolved and ten whose guests lay in another place, and no larger amount was compared. The functionals share these errors, so their spread is no bound on them.", "lab check": "This method narrowly passed its lab check on crystals. r²SCAN (or PBEsol, for three with moments) was off by a factor of 1.32 on average, where our limit for passing is 1.35, against the measured residual resistivities of 21 crystals with 2 to 26% of vacancies or solutes. It gave 0.6 to 1.3 times the measured value, but 3.5 times for one nitride whose perfect crystal is unstable. It put in the right order all ten pairs that differ only in amount, and whose measured values differ by over 20%. None had interstitials or exchanged atoms, and none was of NiAl, TiN, Ru, Mo, Rh or Ir.", "doubts": ["The perfect crystal should give zero, but gives 0.92 µΩ·cm in r²SCAN, 0.95 µΩ·cm in PBEsol and 0.94 µΩ·cm in LDA, as the fit can take low transitions between a crystal's own bands for scattering. This value may be too high by about as much.", "Some of these results are doubtful; see the notes after them."], "the methods' range, as % of their mean": 6, "each element's rough share of the states at the Fermi level within the atoms' spheres, in r²SCAN, %": {"Ni": 81, "Si": 19, "H": 0}, "the first cell": {"vectors, Å": [[-0.013, 6.739, -11.072], [-10.22, -6.731, -5.543], [-10.208, 6.732, 5.52]], "atoms, Å": [["H", -7.81, 2.55, -6.17], ["H", -10.37, 2.53, -2.16], ["H", -12.94, 2.55, -6.15], ["H", -7.5, 0.84, 0.59], ["H", -17.72, 0.82, 0.58], ["H", -2.4, 0.82, 0.6], ["Si", -14.43, 0.83, -5.05], ["Si", -13.68, 2.52, -2.29], ["Si", -11.18, 2.55, -0.41], ["Si", -11.88, 0.81, -3.27], ["Si", -14.43, 0.82, 0.45], ["Si", -13.69, 9.25, -7.84], ["Si", -11.14, 9.25, -6.02], ["Si", -11.88, 7.57, -8.79], ["Si", -14.42, 4.21, -10.62], ["Si", -13.69, 5.89, -7.84], ["Si", -11.14, 5.91, -6.02], ["Si", -11.87, 4.22, -8.8], ["Si", -14.43, 4.24, -5.04], ["Si", -13.68, 5.91, -2.29], ["Si", -11.13, 5.91, -0.5], ["Si", -11.87, 4.25, -3.26], ["Si", -14.41, 4.19, 0.46], ["Si", -3.48, -0.87, -2.3], ["Si", -11.13, 12.58, -6.08], ["Si", -11.86, 4.19, 2.27], ["Si", -14.41, 7.59, -5.05], ["Si", -3.47, 2.54, -7.82], ["Si", -11.13, 9.27, -0.49], ["Si", -11.86, 7.6, -3.25], ["Si", -9.31, -2.54, -5.07], ["Si", -8.58, -0.87, -2.32], ["Si", -6.03, 5.85, -11.6], ["Si", -6.75, -2.55, -3.26], ["Si", -9.32, 0.85, -10.58], ["Si", -8.61, 2.54, -7.93], ["Si", -5.88, 2.54, -5.98], ["Si", -6.75, 0.86, -8.79], ["Si", -9.3, 0.79, -5.04], ["Si", -8.43, 2.54, -2.34], ["Si", -6.01, 2.57, -0.53], ["Si", -6.73, 0.81, -3.29], ["Si", -9.43, 0.83, 0.42], ["Si", -8.58, 9.25, -7.83], ["Si", -6.03, 9.26, -6.03], ["Si", -6.73, 7.57, -8.7], ["Si", -9.32, 4.21, -10.62], ["Si", -8.59, 5.91, -7.84], ["Si", -6.01, 5.91, -6.0], ["Si", -6.75, 4.21, -8.79], ["Si", -9.3, 4.28, -5.04], ["Si", -8.58, 5.92, -2.29], ["Si", -6.02, 5.91, -0.49], ["Si", -6.72, 4.26, -3.26], ["Si", -9.3, 4.2, 0.48], ["Si", -8.58, 5.87, 3.22], ["Si", -16.23, 5.87, -11.6], ["Si", -6.75, 4.2, 2.27], ["Si", -9.31, 7.59, -5.06], ["Si", -8.58, 9.27, -2.29], ["Si", -16.23, 2.54, -6.02], ["Si", -6.75, 7.6, -3.24], ["Si", -9.31, 7.58, 0.48], ["Si", -18.8, 2.53, -2.32], ["Si", -16.22, 2.54, -0.52], ["Si", -16.97, 0.85, -3.29], ["Si", -9.3, 10.94, -5.08], ["Si", -18.79, 5.89, -7.84], ["Si", -16.24, 5.89, -6.01], ["Si", -16.97, 4.22, -8.79], ["Si", -4.18, 0.82, -5.03], ["Si", -3.47, 2.54, -2.29], ["Si", -11.14, -4.17, -6.07], ["Si", -1.66, 0.84, -3.28], ["Si", -4.33, 0.83, 0.42], ["Si", -13.7, 2.51, -13.38], ["Si", -11.14, 2.53, -11.57], ["Si", -11.84, 0.84, -14.24], ["Si", -4.21, 4.2, -10.6], ["Si", -3.47, 5.9, -7.83], ["Si", -11.13, -0.84, -11.54], ["Si", -1.64, 4.21, -8.78], ["Si", -4.18, 4.25, -5.03], ["Si", -13.68, -0.82, -7.82], ["Si", -11.14, -0.84, -6.03], ["Si", -11.87, -2.51, -8.79], ["Si", -14.42, -2.52, -5.07], ["Si", -13.69, -0.85, -2.3], ["Si", -11.17, 5.86, -11.59], ["Si", -11.86, -2.54, -3.27], ["Si", -14.42, 0.86, -10.6], ["Si", -13.72, 2.54, -7.93], ["Si", -10.99, 2.54, -5.99], ["Si", -11.86, 0.86, -8.79], ["Si", -9.45, -5.9, -5.13], ["Si", -8.59, 2.51, -13.37], ["Si", -6.02, 2.52, -11.55], ["Si", -16.94, 7.57, -8.71], ["Si", -9.31, -2.51, -10.59], ["Si", -8.57, -0.84, -7.82], ["Si", -6.02, -0.84, -6.03], ["Si", -16.96, 4.21, -3.27], ["Ni", -15.29, 0.84, -1.76], ["Ni", -12.77, 2.54, -4.49], ["Ni", -10.21, 2.54, -3.82], ["Ni", -12.72, 0.83, -1.05], ["Ni", -15.26, 7.57, -7.25], ["Ni", -12.85, 2.51, 1.04], ["Ni", -10.26, 2.51, 1.72], ["Ni", -12.73, 7.57, -6.58], ["Ni", -15.28, 4.22, -7.27], ["Ni", -12.83, 5.89, -10.05], ["Ni", -10.27, 5.89, -9.37], ["Ni", -12.73, 4.22, -6.58], ["Ni", -15.27, 4.22, -1.76], ["Ni", -12.83, 5.91, -4.51], ["Ni", -10.27, 5.93, -3.8], ["Ni", -12.72, 4.22, -1.05], ["Ni", -5.07, 4.18, -12.82], ["Ni", -12.82, 5.87, 1.02], ["Ni", -10.27, 5.88, 1.71], ["Ni", -12.73, 10.93, -6.59], ["Ni", -5.07, 0.86, -7.26], ["Ni", -12.82, 9.27, -4.51], ["Ni", -10.26, 9.27, -3.81], ["Ni", -12.72, 7.59, -1.04], ["Ni", -10.19, 4.19, -12.83], ["Ni", -7.71, -0.87, -4.52], ["Ni", -5.16, -0.87, -3.81], ["Ni", -7.63, 4.19, -12.13], ["Ni", -10.17, 0.85, -7.27], ["Ni", -7.72, 2.53, -10.06], ["Ni", -5.16, 2.54, -9.33], ["Ni", -7.62, 0.86, -6.58], ["Ni", -10.18, 0.84, -1.76], ["Ni", -7.66, 2.55, -4.51], ["Ni", -5.15, 2.54, -3.8], ["Ni", -7.65, 0.83, -1.08], ["Ni", -10.18, 7.58, -7.28], ["Ni", -7.7, 2.51, 1.02], ["Ni", -5.15, 2.51, 1.71], ["Ni", -7.62, 7.57, -6.56], ["Ni", -10.18, 4.23, -7.27], ["Ni", -7.71, 5.89, -10.05], ["Ni", -5.16, 5.9, -9.35], ["Ni", -7.62, 4.23, -6.59], ["Ni", -10.17, 4.21, -1.74], ["Ni", -7.71, 5.93, -4.5], ["Ni", -5.15, 5.93, -3.79], ["Ni", -7.62, 4.23, -1.05], ["Ni", -10.17, 10.91, -7.3], ["Ni", -7.72, 5.89, 1.02], ["Ni", -15.38, -0.85, -3.82], ["Ni", -7.62, 10.94, -6.6], ["Ni", -10.17, 7.59, -1.74], ["Ni", -7.72, 9.27, -4.5], ["Ni", -15.41, 2.54, -9.38], ["Ni", -7.61, 7.6, -1.03], ["Ni", -10.19, 7.57, 3.77], ["Ni", -17.93, 2.54, -4.52], ["Ni", -15.36, 2.53, -3.81], ["Ni", -17.86, 0.83, -1.08], ["Ni", -10.17, 10.95, -1.74], ["Ni", -17.93, 5.89, -10.06], ["Ni", -15.39, 5.89, -9.36], ["Ni", -17.83, 4.22, -6.58], ["Ni", -5.08, 0.83, -1.76], ["Ni", -2.61, 2.54, -4.5], ["Ni", -10.28, -4.2, -9.35], ["Ni", -2.54, 0.83, -1.07], ["Ni", -5.04, 7.58, -7.25], ["Ni", -12.82, -4.23, -4.52], ["Ni", -10.27, -4.22, -3.83], ["Ni", -12.73, 0.85, -12.1], ["Ni", -5.07, 4.23, -7.26], ["Ni", -2.61, 5.89, -10.04], ["Ni", -10.27, -0.84, -14.9], ["Ni", -2.51, 4.23, -6.57], ["Ni", -5.05, 4.24, -1.74], ["Ni", -12.82, -0.81, -10.03], ["Ni", -10.27, -0.83, -9.33], ["Ni", -12.73, -2.51, -6.58], ["Ni", -15.29, 4.19, -12.84], ["Ni", -12.83, -0.85, -4.52], ["Ni", -10.28, -0.86, -3.81], ["Ni", -12.74, 4.19, -12.14], ["Ni", -15.28, 0.87, -7.27], ["Ni", -12.83, 2.54, -10.06], ["Ni", -10.3, 2.54, -9.37], ["Ni", -12.73, 0.87, -6.58], ["Ni", -10.15, 0.83, -12.79], ["Ni", -7.71, -4.23, -4.51], ["Ni", -15.37, 2.5, 1.71], ["Ni", -7.62, 0.84, -12.09], ["Ni", -10.17, -2.5, -7.29], ["Ni", -7.72, -0.83, -10.02], ["Ni", -15.38, 5.92, -3.8], ["Ni", -7.62, -2.53, -6.58]]}, "notes_on_the_results": {"doubts": ["In r²SCAN, PBEsol and LDA a higher range of η moves the value by over 20%."]}, "run_times": ["relaxations with the learned potential PET-MAD, and not DFT, 5 runs (57 to 198 atoms): 35 to 48 s each on 4 vCPUs (AMD EPYC).", "PBEsol test for moments, in VASP, 4 runs (192 to 198 atoms): 892 to 1,339 s each on 32 vCPUs (AMD EPYC).", "PBEsol relaxation, in VASP, 4 runs (192 to 198 atoms): 1,299 to 2,637 s each on 32 vCPUs (AMD EPYC).", "r²SCAN single point with optical matrix elements, in VASP, 6 runs (192 to 198 atoms): 1,381 to 2,472 s each on 32 vCPUs (AMD EPYC, Intel Xeon).", "PBEsol single point with optical matrix elements, in VASP, 6 runs (192 to 198 atoms): 898 to 1,924 s each on 32 vCPUs (AMD EPYC, Intel Xeon).", "LDA single point with optical matrix elements, in VASP, 6 runs (192 to 198 atoms): 884 to 1,624 s each on 32 vCPUs (AMD EPYC, Intel Xeon)."]}